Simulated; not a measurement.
{"formula": "Mn7SiO12", "space_group": "I4_1/acd", "property": "the elastic constants, and the bulk, shear and Young's moduli", "method": {"name": "small strains, starting from the crystal as relaxed in vdW-DF2", "program": "VASP 6.6.1", "run_in": "vdW-DF2", "as_run": ["VASP strained the relaxed crystal, in vdW-DF2."], "in_general": "The cell is strained slightly along each independent direction, its atoms are relaxed, and the elastic constants are read from the stresses, in the ground state's own method and magnetic order. The moduli are Hill's means for a dense polycrystal at 0 K. They say how a perfect crystal gives at first, and nothing of when it yields or breaks. Our DFT code, VASP or ABINIT gives the forces and stresses, and our own scripts fit the constants to them. Outside our DFT code they also relax the atoms, and they correct VASP's stress for its cutoff."}, "notes": ["VASP strained the relaxed crystal, in vdW-DF2."], "structure": {"origin_choice": 2, "cell": {"a": 9.677, "c": 19.002}, "sites": [["Mn", "8b", 0, 0.25, 0.125], ["Mn", "16c", 0, 0, 0], ["Mn", "16e", 0.0357, 0, 0.25], ["Mn", "16f", 0.2313, 0.4813, 0.125], ["Si", "8a", 0, 0.25, 0.375], ["O", "32g", 0.0723, 0.1319, 0.9254], ["O", "32g", 0.0967, 0.1014, 0.6931], ["O", "32g", 0.1476, 0.0681, 0.0559]], "relaxed_in": "vdW-DF2", "starting_structure": "a measured one from the Crystallography Open Database"}, "values": {"bulk_modulus_in_GPa": null, "shear_modulus_in_GPa": null, "Young's_modulus_in_GPa": null}, "notes_on_the_results": {"notes": ["Stiffness: no result. A strained cell's calculation didn't finish."]}, "run_times": {"this_calculation": ["The learned potential PET-OMat, finite-difference Hessian to precondition DFT's relaxation, 2 runs (80 atoms): 56 to 80 s each on 4 vCPUs (AMD EPYC).", "VASP, vdW-DF2 relaxation in a fixed cell for the elastic constants, unfinished (80 atoms, 5×5×5 k-mesh, spin-polarised): 5.0 h on 32 vCPUs (AMD EPYC).", "Together these used 160 vCPU-hours."]}}